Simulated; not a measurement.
{"material": "TiCu₂Al on 3C-SiC(001)", "family": "contacts to silicon carbide", "design": {"semiconductor": "3C-SiC", "face": "(001)", "contact": "TiCu2Al"}, "name": "TiCu₂Al on 3C-SiC(001)", "semiconductor": "3C-SiC", "semiconductor_face": "(001)", "contact": "TiCu2Al", "contact_structure": "relaxed from COD 1541231", "contact_space_group": "Fm-3m", "spin": "none, so any magnetic order is left out", "terminating_element": null, "segregated_element": null, "method": "Periodic cells of alternating semiconductor and contact, each with two interfaces and its own orientation of the contact, which takes the strain. The learned potential PET-MAD chose each cell's endings and arrangement. Our DFT code then relaxed all but the semiconductor's middle in r²SCAN (PAW, 480 eV). A barrier joins r²SCAN's Fermi level to the bulk's HSE06 band edges through the electrostatic potential in that middle, with spin–orbit coupling in the valence edge. It and the interface energy are means of the cell's two interfaces. The interface energy is against the bulk semiconductor and the strained contact, whose strain energy is the learned potential's, at the chemical potentials given, which are in the middle of any range that is left free, and against the pure element for any added atoms. That with no reservoir has each cell at the potentials that favour it least, of those that the two crystals allow. A relaxation has settled once its forces are under 0.12 eV/Å and the next step promises under 0.03 eV, or once they are under 0.35 eV/Å and two steps have gained under 0.03 eV.", "check_against_measurements": {"summary": "This method failed its comparison with measurements on such contacts. Against 8 published barriers of cleanly laid or reacted contacts on bare 6H-SiC, it was 0.39 eV off (root mean square), and 0.18 eV too high on average. Seven more, on oxygen-covered 3C-SiC, were 0.71 eV too low. Over all 15, the difference between two contacts was 0.51 eV off, which is worse than the 0.41 eV of predicting none, and had the right sign in only 12 of 23 pairs that differ by 0.2 eV or more. Most compounds, and interface energies, are unchecked. The calculated gaps are 0.11 to 0.14 eV under the measured ones in Hara's thesis (Kyoto University). So these values are this method's, and aren't known to be a real contact's.", "properties": {}}, "notes": ["with one cell, the barrier is that of the arrangement found, and another search could give a different one", "every interface is clean and at 0 K; the search lets the outer 3 to 4 Å of each crystal mix, which for a reactive metal can take up most or all of the contact, as that may be only 11 Å thick", "the search is short and can miss the lowest arrangement, and the barriers have no image lowering or band bending", "the k-mesh is shifted to leave out the zone's centre, so states at a band's very edge aren't sampled; a negative barrier means that the Fermi level lies in the band, and its size is rough", "VASP supplied the band edges' small steps from the k-mesh to the true extrema, and the spin–orbit shift"], "electron_barrier_eV": 0.39, "hole_barrier_eV": 1.83, "hse06_band_gap_eV": 2.22, "interface_energy_J_per_m2": 1.68, "interface_energy_with_no_reservoir_J_per_m2": 2.17, "values_are": "means over the cells", "cells_without_a_result": 0, "barrier_standard_error_eV": 0.27, "barrier_standard_error_is": "from the 0.27 eV by which such a contact's cells usually scatter", "chemical_potentials_against_the_elements_eV": {"Si": -0.36, "C": -0.36, "Ti": -0.46, "Cu": -0.23, "Al": -0.46}, "cells": [{"contact_face": "(100)", "contact_strains_percent": [2.9, 2.9], "area_angstrom2": 37.9, "formula": "C36Al10Cu16Si40Ti10", "electron_barrier_eV": 0.39, "hole_barrier_eV": 1.83, "interface_energy_J_per_m2": 1.68, "k_mesh": [4, 4, 1], "largest_force_eV_per_angstrom": 0.093, "relaxation_settled": true, "thickest_mixed_layer_angstrom": 0.0, "contact_atoms": 36, "contact_atoms_over_3.6_angstrom_from_the_semiconductors": 28, "structure_from_the_learned_potential": {"lattice_angstrom": [[6.157, 0.0, 0.0], [0.0, 6.157, 0.0], [0.014, -0.033, 35.404]], "species": ["Al", "Al", "Ti", "Ti", "Cu", "Cu", "Cu", "Cu", "Ti", "Ti", "Al", "Al", "Si", "Si", "Si", "Si", "C", "C", "C", "C", "Si", "Si", "Si", "Si", "C", "C", "C", "C", "Si", "Si", "Si", "Si", "C", "C", "C", "C", "Si", "Si", "Si", "Si", "C", "C", "C", "C", "Si", "Si", "Si", "Si", "C", "C", "C", "C", "Si", "Si", "Si", "Si", "C", "C", "C", "C", "Si", "Si", "Si", "Si", "C", "C", "C", "C", "Si", "Si", "Si", "Si", "C", "C", "C", "C", "Si", "Si", "Si", "Si", "C", "C", "C", "C", "Si", "Si", "Si", "Si", "Al", "Al", "Ti", "Ti", "Cu", "Cu", "Cu", "Cu", "Ti", "Ti", "Al", "Al", "Cu", "Cu", "Cu", "Cu", "Ti", "Al", "Ti", "Al", "Cu", "Cu", "Cu", "Cu"], "cartesian_positions_angstrom": [[3.077, 1.562, -15.402], [-0.002, 4.641, -15.402], [-0.003, 1.567, -15.346], [3.076, 4.646, -15.346], [4.622, 0.024, -13.956], [1.543, 3.102, -13.956], [1.533, 0.024, -13.956], [4.612, 3.102, -13.956], [3.075, 1.56, -12.54], [6.153, 4.639, -12.54], [3.079, 4.644, -12.413], [0.001, 1.566, -12.413], [4.466, 1.543, -10.359], [1.387, 4.622, -10.359], [1.693, 1.543, -10.358], [4.771, 4.622, -10.358], [1.539, 0.004, -9.262], [4.618, 3.083, -9.263], [4.618, 0.005, -9.263], [1.539, 3.083, -9.264], [3.079, 6.153, -8.172], [0.001, 3.075, -8.172], [0.0, 0.012, -8.172], [3.079, 3.091, -8.173], [3.078, 1.544, -7.087], [-0.001, 4.621, -7.086], [-0.001, 1.543, -7.08], [3.078, 4.621, -7.079], [1.538, 4.62, -5.99], [4.616, 1.541, -5.991], [4.619, 4.62, -5.99], [1.54, 1.541, -5.991], [1.539, 0.002, -4.9], [1.539, 3.08, -4.901], [4.617, 0.002, -4.9], [4.617, 3.08, -4.901], [3.079, 3.079, -3.81], [3.079, 0.0, -3.81], [6.157, 3.079, -3.81], [6.157, 0.0, -3.81], [3.079, 4.618, -2.721], [3.079, 1.539, -2.721], [6.157, 4.618, -2.721], [6.157, 1.539, -2.721], [4.618, 1.539, -1.633], [4.618, 4.618, -1.633], [1.539, 1.539, -1.633], [1.539, 4.618, -1.633], [4.618, 3.079, -0.544], [4.618, 0.0, -0.544], [1.539, 3.079, -0.544], [1.539, 0.0, -0.544], [0.0, 0.0, 0.544], [0.0, 3.079, 0.544], [3.079, 0.0, 0.544], [3.079, 3.079, 0.544], [0.0, 1.539, 1.633], [0.0, 4.618, 1.633], [3.079, 1.539, 1.633], [3.079, 4.618, 1.633], [1.539, 4.618, 2.721], [1.539, 1.539, 2.721], [4.618, 4.618, 2.721], [4.618, 1.539, 2.721], [1.539, 0.0, 3.81], [1.539, 3.079, 3.81], [4.618, 0.0, 3.81], [4.618, 3.079, 3.81], [3.079, 3.075, 4.899], [3.079, -0.001, 4.9], [6.157, 3.077, 4.9], [6.157, -0.004, 4.9], [6.158, 1.537, 5.989], [3.08, 4.615, 5.989], [6.158, 4.615, 5.995], [3.079, 1.537, 5.995], [1.548, 4.613, 7.081], [1.532, 1.534, 7.081], [4.611, 4.613, 7.081], [4.627, 1.534, 7.08], [1.54, 3.074, 8.17], [4.618, 3.074, 8.171], [4.619, 6.153, 8.171], [1.539, -0.005, 8.172], [3.078, 2.919, 9.265], [3.079, 0.149, 9.264], [6.158, 3.228, 9.264], [6.157, 5.997, 9.265], [0.011, 1.533, 11.319], [3.09, 4.611, 11.319], [3.092, 1.531, 11.448], [0.013, 4.61, 11.448], [4.63, 3.072, 12.863], [1.552, 6.15, 12.863], [1.553, 3.068, 12.864], [4.631, 6.146, 12.864], [3.089, 4.61, 14.251], [0.011, 1.532, 14.251], [0.013, 4.609, 14.31], [3.092, 1.531, 14.31], [1.551, 3.069, 15.722], [4.63, 6.148, 15.722], [1.551, 6.15, 15.723], [4.63, 3.071, 15.723], [3.09, 1.531, 17.156], [3.09, 4.611, 17.156], [0.012, 4.61, 17.156], [0.012, 1.532, 17.156], [4.628, 3.071, 18.59], [1.549, 6.149, 18.59], [4.632, 6.149, 18.591], [1.553, 3.071, 18.591]]}, "structure_relaxed_in_r2scan": {"lattice_angstrom": [[6.157, 0.0, 0.0], [0.0, 6.157, 0.0], [0.009, -0.017, 35.355]], "species": ["Al", "Al", "Ti", "Ti", "Cu", "Cu", "Cu", "Cu", "Ti", "Ti", "Al", "Al", "Si", "Si", "Si", "Si", "C", "C", "C", "C", "Si", "Si", "Si", "Si", "C", "C", "C", "C", "Si", "Si", "Si", "Si", "C", "C", "C", "C", "Si", "Si", "Si", "Si", "C", "C", "C", "C", "Si", "Si", "Si", "Si", "C", "C", "C", "C", "Si", "Si", "Si", "Si", "C", "C", "C", "C", "Si", "Si", "Si", "Si", "C", "C", "C", "C", "Si", "Si", "Si", "Si", "C", "C", "C", "C", "Si", "Si", "Si", "Si", "C", "C", "C", "C", "Si", "Si", "Si", "Si", "Al", "Al", "Ti", "Ti", "Cu", "Cu", "Cu", "Cu", "Ti", "Ti", "Al", "Al", "Cu", "Cu", "Cu", "Cu", "Ti", "Al", "Ti", "Al", "Cu", "Cu", "Cu", "Cu"], "cartesian_positions_angstrom": [[3.078, 1.549, -15.38], [-0.001, 4.628, -15.38], [-0.001, 1.549, -15.319], [3.078, 4.628, -15.319], [4.618, 0.009, -13.929], [1.539, 3.088, -13.929], [1.538, 0.009, -13.929], [4.616, 3.088, -13.929], [3.078, 1.548, -12.543], [6.156, 4.626, -12.543], [3.078, 4.627, -12.435], [-0.0, 1.548, -12.435], [4.52, 1.542, -10.376], [1.441, 4.62, -10.376], [1.637, 1.542, -10.376], [4.716, 4.62, -10.376], [1.539, 0.002, -9.275], [4.618, 3.081, -9.274], [4.618, 0.002, -9.275], [1.539, 3.081, -9.275], [3.078, 6.153, -8.179], [-0.0, 3.074, -8.178], [-0.0, 0.008, -8.179], [3.078, 3.086, -8.178], [3.078, 1.541, -7.09], [-0.0, 4.62, -7.089], [-0.0, 1.54, -7.084], [3.078, 4.62, -7.084], [1.537, 4.618, -5.994], [4.616, 1.54, -5.994], [4.62, 4.618, -5.994], [1.541, 1.54, -5.994], [1.539, 0.001, -4.902], [1.539, 3.079, -4.902], [4.618, 0.001, -4.902], [4.618, 3.079, -4.902], [3.079, 3.079, -3.81], [3.079, 0.0, -3.81], [6.157, 3.079, -3.81], [6.157, 0.0, -3.81], [3.079, 4.618, -2.721], [3.079, 1.539, -2.721], [6.157, 4.618, -2.721], [6.157, 1.539, -2.721], [4.618, 1.539, -1.633], [4.618, 4.618, -1.633], [1.539, 1.539, -1.633], [1.539, 4.618, -1.633], [4.618, 3.079, -0.544], [4.618, 0.0, -0.544], [1.539, 3.079, -0.544], [1.539, 0.0, -0.544], [0.0, 0.0, 0.544], [0.0, 3.079, 0.544], [3.079, 0.0, 0.544], [3.079, 3.079, 0.544], [0.0, 1.539, 1.633], [0.0, 4.618, 1.633], [3.079, 1.539, 1.633], [3.079, 4.618, 1.633], [1.539, 4.618, 2.721], [1.539, 1.539, 2.721], [4.618, 4.618, 2.721], [4.618, 1.539, 2.721], [1.539, 0.0, 3.81], [1.539, 3.079, 3.81], [4.618, 0.0, 3.81], [4.618, 3.079, 3.81], [3.079, 3.076, 4.902], [3.079, 0.001, 4.903], [6.157, 3.08, 4.902], [6.157, -0.002, 4.903], [6.158, 1.538, 5.993], [3.079, 4.617, 5.993], [6.158, 4.617, 5.998], [3.079, 1.539, 5.998], [1.546, 4.617, 7.088], [1.534, 1.538, 7.088], [4.612, 4.617, 7.088], [4.625, 1.538, 7.088], [1.54, 3.077, 8.184], [4.618, 3.077, 8.184], [4.619, 6.156, 8.185], [1.54, -0.002, 8.185], [3.079, 2.974, 9.285], [3.079, 0.1, 9.285], [6.158, 3.179, 9.285], [6.158, 6.052, 9.286], [0.006, 1.535, 11.345], [3.085, 4.614, 11.345], [3.084, 1.536, 11.454], [0.005, 4.614, 11.454], [4.625, 3.073, 12.841], [1.546, 6.151, 12.841], [1.545, 3.074, 12.841], [4.623, 6.153, 12.841], [3.086, 4.612, 14.23], [0.007, 1.533, 14.23], [0.006, 4.612, 14.292], [3.085, 1.534, 14.292], [1.547, 3.072, 15.687], [4.625, 6.151, 15.687], [1.546, 6.151, 15.687], [4.625, 3.072, 15.687], [3.086, 1.532, 17.133], [3.086, 4.611, 17.134], [0.007, 4.611, 17.133], [0.008, 1.533, 17.134], [4.625, 3.072, 18.58], [1.547, 6.15, 18.58], [4.626, 6.15, 18.58], [1.547, 3.072, 18.58]]}}], "notes_on_the_results": {"notes": ["the search could add or remove atoms at the chemical potentials given, as if from a reservoir, and the interface energy includes what that gained; had the two crystals been their only source, with pure elements left over, the same cells would give 2.17 J/m², or less if those elements reacted in turn"]}, "run_times": ["structure search with the learned potential PET-MAD (112 atoms): 817 s on 16 vCPUs (AMD EPYC).", "r²SCAN relaxation in our DFT code (112 atoms): 87 s on 16 vCPUs (AMD EPYC).", "r²SCAN single point in our DFT code (112 atoms): 221 s on 16 vCPUs (AMD EPYC)."]}